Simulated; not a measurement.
{"formula": "Mg2Mn3ScS8", "space_group": "C2/m", "property": "vacancy", "of": {"defect": "Mn vacancy", "site": ["Mn", "2a", 0, 0, 0], "ends_as": "Mg on Mn's site beside a vacancy of Mg", "charge": 0}, "method": {"name": "r²SCAN supercell, relaxed in a fixed cell", "program": "dft", "known_error": "In 25 pure metals the vacancy's energy was 0.3 eV from the measured one on average and up to 1.1 eV off; no alloy or metallic compound was checked, and of magnetic compounds only two oxides, whose O vacancies were 0.3 and 0.9 eV too high."}, "notes": ["It is in a ferrimagnetic supercell of 56 atoms that repeats every 10.6 Å.", "In the compound the chemical potential of Mn is at most its element's, and wherever it is lower, the vacancy costs less by as much.", "An element's sites are numbered in the order in which the structure lists them.", "The remaining notes are on the crystal's structure and ground state.", "r²SCAN can give a metal moments that are too large, or that the real one lacks, and can choose the wrong order."], "caution": "The crystal's structure or ground state is in some doubt; see the notes after the results.", "structure": {"cell": {"a": 12.43, "b": 7.504, "c": 7.506, "beta": 127.13}, "sites": [["Mg", "4i", 0.376, 0, 0.6318], ["Mn", "2a", 0, 0, 0], ["Mn", "4e", 0.25, 0.25, 0], ["Sc", "2c", 0, 0, 0.5], ["S", "4i", 0.2367, 0, 0.2243], ["S", "4i", 0.2551, 0, 0.7937], ["S", "8j", 0.0114, 0.2298, 0.7651]], "relaxed_in": "r²SCAN", "starting_structure": "a calculated one from the Alexandria database"}, "values": {"formation_energy_with_its_atom_put_in_its_element_eV": 3.01, "the_same_with_no_atom_moved_eV": 5.08, "element_as": "antiferromagnetic δ-Mn (space group Im-3m, lower in r²SCAN than its usual form)", "change_of_net_moment_muB": 2.7}, "ground_state": {"method": "r²SCAN", "program": "dft", "energy_above_hull_meV_per_atom": 64, "magnetic_order": "ferrimagnetic"}, "notes_on_the_results": {"notes": ["Of the sites that DFT relaxed, the cheapest is Mn1.", "Relaxing moves the nearest atoms: 6 S by 0.05 to 0.30 Å outwards. One Mg atom moves into the empty site and leaves its own, so the defect is an antisite beside a vacancy of Mg. The distances that shorten by 0.4 Å or more, to under 3.6 Å, are 1 Mg–S from 6.34 to 2.54 Å, 2 Mg–S from 5.50 to 2.59 Å and 2 Mg–S from 4.21 to 2.60 Å.", "A learned potential (PET-OMat) gave DFT its first guesses. It also pushed the atoms around this vacancy to look for other minima, and the lowest that it reached in that way led DFT to a higher form. The potential also relaxed nearby atoms of other elements into the empty site. Only its lowest result was a further starting structure for DFT, with one Mg moved in from 4.2 Å away. That led to the lowest form. No run began with a new bond between the anions around the site that the Mg left, which might lower the form with the moved Mg. A form with the site still empty could persist behind a barrier, which wasn't calculated. Such a starting structure might lower another site too. Such a search can miss a still lower form. Also relaxed: Mn2 from its first guess, 1.15 eV higher (its largest move is S's 0.33 Å); Mn1 from a pushed guess, 1.23 eV higher (its largest move is S's 0.79 Å and its shortest new contact is S–S at 2.09 Å); Mn1 from its first guess, 1.27 eV higher (its largest move is S's 0.29 Å); Mn2 from a pushed guess, 1.32 eV higher. Part of that comparison is only on the relaxation's coarser k-points.", "The remaining notes are on the crystal's structure and ground state.", "The crystal's relaxation began in space group R-3m with 14 atoms in the primitive cell, and didn't keep that symmetry.", "Against the structure on which the magnetic orders were first compared, the lowest one's relaxation strains the crystal by up to 4.7% and shifts atoms by up to 0.12 Å.", "The ground state's bands, in r²SCAN, touch or overlap only slightly, and that functional can close a real gap."]}, "run_times": {"this_property": ["The learned potential PET-OMat, relaxations of a supercell with a vacancy (55 atoms, 2 defect positions): 41 s on 16 vCPUs (Intel Xeon).", "r²SCAN relaxation in a fixed cell, 5 runs (55 atoms, 16 k-points, spin-polarised): from 53 s (5 steps) to 1.9 min (7 steps) on 16 vCPUs (AMD EPYC), summing to 7.1 min.", "r²SCAN single point, 4 runs (spin-polarised): from 36 s (14 atoms, 8×8×8 k-mesh) to 5.5 min (55 atoms, 128 k-points) on 16 vCPUs (AMD EPYC), summing to 7.7 min.", "r²SCAN single point (14 atoms, 4×4×4 k-mesh, spin-polarised): 14 s on 4 vCPUs (AMD EPYC).", "r²SCAN relaxation in a fixed cell, 2 runs (16 k-points, spin-polarised, 5 steps): 3.5 min (56 atoms) and 3.8 min (55 atoms) on 16 vCPUs (Intel Xeon).", "r²SCAN single point, 2 runs (128 k-points, spin-polarised): 8.5 min (55 atoms) and 21 min (56 atoms) on 16 vCPUs (Intel Xeon).", "r²SCAN single point (55 atoms, 16 k-points, spin-polarised): 21 min on 4 vCPUs (Intel Xeon).", "Together these used 15 vCPU-hours.", "Its runs, timed or not, include those on the perfect crystal, but not any shared ones behind its element's energy.", "Besides those, the learned potential PET-OMat, relaxations with an atom of another element moved into the empty site: 11 min on 16 vCPUs (AMD EPYC), for 64 vacancies at once."]}}